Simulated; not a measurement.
{"material": "amorphous Sn₃₉Zn₃₉Ga₂₂ oxide", "nominal_atomic_percent": {"Ga": 8.8, "O": 60.0, "Sn": 15.6, "Zn": 15.6}, "how_its_cells_were_made": "The learned potential PET-MAD-S 1.6 cooled 6 melts of about 102 atoms (starting temperature 3200 to 3800 K) at 70 to 83 K/ps, with its pressure corrected to DFT's, to 45% of their starting temperature, and then to 300 K in a few ps. VASP, in r²SCAN+rVV10 without spin, then relaxed each glass's atoms and volume at 0 K. Springs kept the hot anions from pairing. So fast a quench leaves more disorder than a real glass has, and the composition may really crystallise or unmix.", "cells": 6, "density": {"method": "The volume that VASP's r²SCAN+rVV10 gave after the learned potential's quench.", "known_error": "It was 4% from the measured density (root mean square) in 45 oxide glasses and dense films.", "g_per_cm3": 6.06}, "thermal_conductivity": {"method": "Calculated by the harmonic theory of Allen and Feldman, in r²SCAN+rVV10 without spin, by our plane-wave PAW DFT code. That relaxed each cell's atoms again at its volume, to 0.003 eV/Å, and found its force constants by perturbation theory, at 500 eV and Γ. They were interpolated to 4×4×4 wavevectors, with the long-ranged forces of the Born charges. A mode's diffusivity sums its couplings to the others by the heat flux, and we gave that sum's delta function a Gaussian's standard deviation of 0.97 to 1.1 meV, which is four spacings of the lower half of the modes. The modes have Bose–Einstein statistics, and the structure is frozen at every temperature. Anharmonicity, the long free paths of sound waves, any electrons' heat and a film's interfaces are left out.", "known_error": "It usually reads low, and it failed its check on films. For about 55 bulk oxide glasses at room temperature, it gave a median 0.8 of the measured value, and 0.65 to 1.1 for eight in ten. About a quarter of those were measured as diffusivities, which we multiplied by our own heat capacities. For 19 oxide and nitride films the median was 0.8 too, but that range was 0.5 to 1.6, and it predicted the changes between one laboratory's films no better than assuming none. In–Zn and In–Ga–Zn oxides read 0.45 to 0.75, and no oxide of Hf or Zr could be checked. Other temperatures are nearly unchecked, and the cold values can be much lower still, as Si₃N₄'s was at 100 K.", "numerical_tests": "In tests on three to fourteen oxide cells each, other k-points, a higher cutoff or HSE06 moved the value at 300 K by under 2%. Twice the atoms moved Al₂O₃'s by 2%, and SiO₂'s by −1 ± 8%. VASP's force constants, with our own sum, agreed within 3% in two cells.", "at_300_k_w_per_m_k": 0.84, "its_standard_error_over_the_cells": 0.02, "by_cell_at_300_k_w_per_m_k": {"1": 0.869, "2": 0.825, "3": 0.866, "4": 0.872, "5": 0.766, "6": 0.842}, "thermal_diffusivity_at_300_k_mm2_per_s": 0.321, "by_temperature_w_per_m_k": {"100 K": 0.464, "150 K": 0.615, "200 K": 0.719, "250 K": 0.79, "300 K": 0.84, "400 K": 0.901, "500 K": 0.934, "600 K": 0.954}}, "minimum_thermal_conductivity": {"method": "Cahill and Pohl's formula, for comparison, with the speeds of sound from Voigt's averages of VASP's r²SCAN+rVV10 elastic constants. For those a learned potential proposed how the ions follow a strain.", "known_error": "For about 75 oxides and nitrides, the value at 300 K was a median 1.0 times the measured one, and 0.7 to 1.6 for eight in ten. Such cells' Young's moduli average about a fifth under the measured ones, so the speeds are probably a tenth low.", "longitudinal_and_transverse_speeds_km_per_s": [5.32, 2.71], "at_300_k_w_per_m_k": 0.99, "at_high_temperature_w_per_m_k": 1.1}, "thermodynamics": {"method": "Our harmonic sums over the same r²SCAN+rVV10 modes of our DFT code, at constant volume.", "known_error": "They weren't checked against measurements. They leave out anharmonicity, expansion, the glass transition and the configurational entropy.", "heat_capacity_j_per_g_k": {"100 K": 0.188, "150 K": 0.276, "200 K": 0.344, "250 K": 0.394, "300 K": 0.431, "400 K": 0.478, "500 K": 0.504, "600 K": 0.52}, "vibrational_entropy_at_300_k_j_per_k_and_mole_of_atoms": 20.8, "zero_point_energy_mev_per_atom": 65.6}, "vibrations": {"method": "Our sums over the same harmonic r²SCAN+rVV10 modes and Allen–Feldman diffusivities of our DFT code, with the cells pooled. A participation ratio is 1 where all atoms share a mode's energy equally.", "known_error": "They weren't checked against measurements. In four cells of various glasses, VASP's wavenumbers agreed within about 5 cm⁻¹ (root mean square). So small a cell describes the lowest band poorly, and overstates a localised mode's participation ratio.", "columns": ["per cent of the modes", "their mean diffusivity in mm²/s", "per cent of the conductivity at 300 K", "their mean participation ratio at Γ", "per cent of the infrared intensity at Γ, by the Born charges of every cell"], "by_wavenumber_per_cm": {"0 to 50": [1.4, 0.975, 5.5, 0.14, 0.2], "50 to 100": [8.3, 0.467, 15.5, 0.27, 1.2], "100 to 150": [11.4, 0.413, 18.6, 0.33, 2.2], "150 to 200": [9.9, 0.395, 15.0, 0.38, 3.9], "200 to 250": [9.2, 0.346, 11.7, 0.4, 6.4], "250 to 300": [8.0, 0.266, 7.5, 0.39, 6.6], "300 to 350": [6.5, 0.198, 4.3, 0.33, 8.4], "350 to 400": [5.4, 0.195, 3.3, 0.26, 10.7], "400 to 450": [5.6, 0.218, 3.5, 0.23, 12.3], "450 to 500": [5.9, 0.243, 3.9, 0.24, 12.7], "500 to 550": [6.2, 0.238, 3.6, 0.26, 11.1], "550 to 600": [5.7, 0.231, 2.9, 0.23, 9.1], "600 to 650": [5.2, 0.214, 2.2, 0.2, 6.1], "650 to 700": [4.8, 0.176, 1.5, 0.16, 4.6], "700 to 750": [4.0, 0.122, 0.8, 0.13, 2.5], "750 to 800": [1.8, 0.044, 0.1, 0.05, 1.5], "800 to 850": [0.6, 0.021, 0.0, 0.03, 0.6]}}, "dielectric_response": {"method": "Perturbation theory in r²SCAN+rVV10 by our DFT code, on a shifted 2×2×2 mesh, with the ions' part from the harmonic modes at Γ. One soft mode can dominate that part in a cell, so these are medians over every cell.", "known_error": "These weren't themselves checked against measurements. In 356 oxide cells both constants were a median 2% above those of a method in VASP, whose static constant erred by about 25% against measured oxides. That one was 1.6 to 1.8 times too high for five of nine films with much La or Zr, and only 0.4 to 0.6 of the four highest measured constants, those of Nb₂O₅, SrTa₂O₆, LaLuO₃ and a bismuth borate.", "electronic_dielectric_constant": 4.14, "static_dielectric_constant": 14.6, "mean_born_charges_e": {"Ga": 3.0, "O": -2.05, "Sn": 4.0, "Zn": 2.19}}, "run_times": ["r²SCAN+rVV10 relaxation, perturbation theory with a field and Allen–Feldman sums in our DFT code, 6 runs (100 to 105 atoms): 555 to 736 s each on 16 vCPUs (AMD EPYC)."]}